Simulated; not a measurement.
{"formula": "LaEuPd2As2", "space_group": "P-3m1", "property": "Bader charges", "method": {"name": "r²SCAN, with Bader's analysis of the density", "program": "our DFT code", "known_error": "In our tests on over 100 crystals, our DFT code's and VASP's mean charges of an element differed by 0.01 e in the median, and by about 0.3 e at most, in perchlorates, where our DFT code's match a calculation with all the electrons."}, "notes": ["A Bader charge is not an oxidation state: in a salt it's usually smaller, and in an alloy it also counts how the atoms share the space.", "Our own script averages the atoms' charges, and gives any maximum of the density on a bond between two like atoms of a non-metal or metalloid to those atoms.", "Electrons between the atoms, as in an electride, count as an atom's unless the density has a maximum there.", "The remaining notes are on the crystal's structure and ground state.", "r²SCAN puts Eu's filled 4f levels too high, which narrows the gap of a compound of divalent Eu or closes it, and its volume can be 5% too small. It also binds trivalent Eu too weakly, by about 0.6 eV for each Eu atom beyond its usual error, in our test against measurement.", "r²SCAN can choose the wrong magnetic order in a metal."], "caution": "The crystal's structure or ground state is in some doubt; see the notes after the results.", "structure": {"cell": {"a": 4.348, "c": 8.182}, "sites": [["La", "1a", 0, 0, 0], ["Eu", "1b", 0, 0, 0.5], ["Pd", "2d", "1/3", "2/3", 0.2533], ["As", "2d", "1/3", "2/3", 0.7533]], "relaxed_in": "r²SCAN", "starting_structure": "a calculated one from the Open Quantum Materials Database"}, "values": {"mean_charges_e": {"La": 1.67, "Eu": 1.46, "Pd": -0.64, "As": -0.93}, "mean_basin_volumes_Å3": {"La": 21.4, "Eu": 19.4, "Pd": 22.0, "As": 24.5}}, "ground_state": {"method": "r²SCAN", "program": "our DFT code", "energy_above_hull_meV_per_atom": 0, "magnetic_order": "antiferromagnetic", "kind_of_order_is_decided_in_this_method": false}, "notes_on_the_results": {"notes": ["The remaining notes are on the crystal's structure and ground state.", "The magnetic order is undecided, since the lowest states are too close to rank with confidence."]}, "run_times": {"this_property": ["Our DFT code, r²SCAN single point with Bader charges (12 atoms, 432 k-points, spin-polarised): 2.2 min on 16 vCPUs (Intel Xeon)."]}}